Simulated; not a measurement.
{"formula": "TiWCo4", "space_group": "F-43m", "property": "magnetic moments under pressure", "method": {"name": "r²SCAN, from cells of slightly less and more volume with the shape and atoms relaxed, at 0 K", "program": "dft", "known_error": "In our tests of r²SCAN on three strongly magnetic metals, the net moment's fall with pressure was within 12% of the measured one in two of them, but three times too small in YFe₂, and in 29 crystals whose d ln m/d ln V was 1 or more, another meta-GGA found no magnetic order in half, and typically differed by a factor of two in the rest."}, "notes": ["The values leave out spin–orbit coupling.", "The remaining notes are on the crystal's structure and ground state.", "r²SCAN puts the magnetic metals Cr, Fe and Co too low in energy beside many of their compounds, so one that has been made can seem unstable, most of all where that element is among its competing phases.", "r²SCAN can give a metal moments that are too large, or that the real one lacks, and can choose the wrong order."], "values": {"log_moment_slope_with_log_volume": 1.13, "hydrostatic_bulk_modulus_GPa": 224}, "structure": {"cell": {"a": 6.661}, "sites": [["Ti", "4a", 0, 0, 0], ["W", "4c", 0.25, 0.25, 0.25], ["Co", "16e", 0.6248, 0.6248, 0.6248]], "relaxed_in": "r²SCAN", "starting_structure": "a calculated one from the Alexandria database"}, "ground_state": {"method": "r²SCAN", "program": "dft", "energy_above_hull_meV_per_atom": 113, "magnetic_order": "ferromagnetic"}, "notes_on_the_results": {"notes": ["With 2% less and more volume (steps of 0.02 in ln V), and the shape and atoms relaxed, in the same magnetic order, the pressure changes by +4.71 and −4.26 GPa, which is a bulk modulus of 224 GPa.", "The integral of the spin density's size, which is 1.31 μB per atom, changes by −2.15% when squeezed and by +2.39% when stretched, so d ln m/d ln V is 1.13. The net moment changes by −0.080 and +0.094 μB per formula unit."]}, "run_times": {"this_property": ["r²SCAN relaxation in a fixed cell, 3 runs (6 atoms, 11×11×11 k-mesh, spin-polarised): from 10 s (1 step) to 19 s (3 steps) on 16 vCPUs (Intel Xeon), summing to 41 s."]}}